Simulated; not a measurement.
{"formula": "YMg2Rh2", "space_group": "P4/mbm", "property": "relaxed structure and formation energy", "method": {"name": "r²SCAN", "program": "dft", "known_error": "On alloys and other crystals with few anions or none in our tests, it missed measured formation enthalpies by 0.05 eV per atom and volumes by 1.5% on average. Its competing phases and elements may have used any of our builds. Put on one zero, their energies agreed within 0.13 meV per atom in nine of ten, but about one magnetic run in fifty ended in another state."}, "notes": ["A learned potential took the relaxation's first steps, and DFT finished it. No distortion of lower symmetry was looked for, except any that an order of spins or orbitals brings, so the crystal may be unstable against one.", "The hull is built from a list of measured and predicted phases of these elements, in the same method. Most of those were relaxed by a learned potential and then loosely by DFT, which in a few left the potential's cell as it was.", "In our tests the cohesive energies of 22 transition metals missed by 0.4 eV per atom on average, and a compound carries its elements' errors in proportion.", "The states at the Fermi level are averaged over about 0.1 eV.", "The formation energy is relative to hcp Y (ferromagnetic in r²SCAN, unlike the real metal; the moments lower that metal by about 40 meV per Y atom), hcp Mg and fcc Rh.", "Our list of phases has no other structure of this formula, so none was compared."], "structure": {"cell": {"a": 7.495, "c": 3.195}, "sites": [["Y", "2a", 0, 0, 0], ["Mg", "4h", 0.1363, 0.6363, 0.5], ["Rh", "4g", 0.3407, 0.8407, 0]], "relaxed_in": "r²SCAN", "before_relaxation": {"source": "a calculated one from the Alexandria database", "space_group": "P4/mbm", "cell": {"a": 7.561, "c": 3.208}, "sites": [["Y", "2a", 0, 0, 0], ["Mg", "4h", 0.1377, 0.6377, 0.5], ["Rh", "4g", 0.3422, 0.8422, 0]]}}, "values": {"formation_energy_eV_per_atom": -0.533, "energy_above_hull_meV_per_atom": 78, "cohesive_energy_eV_per_atom": 4.22, "band_gap_eV": 0.0, "states_at_fermi_level_per_eV_per_atom": 0.3, "unenhanced_sommerfeld_coefficient_mJ_per_K2_per_mol_of_atoms": 0.7, "density_g_per_cm3": 6.35, "volume_Å3_per_atom": 17.95, "magnetic_order": "none", "dimensions_of_bonding": 3, "is_polar": false, "nearest_neighbours_Å": {"Mg–Rh": 2.69, "Y–Rh": 2.82}, "neighbours": {"Y": "4 Rh at 2.82 Å, 2 Y at 3.19 Å and 8 Mg at 3.32 Å", "Mg": "6 Rh (2 at 2.69 and 4 at 2.74 Å), 3 Mg (1 at 2.89 and 2 at 3.19 Å) and 4 Y at 3.32 Å", "Rh": "6 Mg (2 at 2.69 and 4 at 2.74 Å), 2 Y at 2.82 Å and 2 Rh at 3.19 Å"}, "lowest_mixture_of_other_formulas": [{"formula": "Mg2Rh", "space_group": "I4/mmm", "share_of_atoms": 0.45, "formation_energy_eV_per_atom": -0.429, "structure_is_from": "the Materials Project"}, {"formula": "Y3MgRh4", "space_group": "R-3m", "share_of_atoms": 0.4, "formation_energy_eV_per_atom": -0.796, "structure_is_from": "Alexandria"}, {"formula": "YMgRh", "space_group": "Pnma", "share_of_atoms": 0.15, "formation_energy_eV_per_atom": -0.664, "structure_is_by_analogy": true}], "energy_above_that_mixture_meV_per_atom": 78}, "notes_on_the_results": {"notes": ["No lower state came from starting with parallel or opposed spins."]}, "run_times": {"relaxation_and_ground_state": ["The learned potential PET-MAD, first guess at the structure, which DFT may not use (10 atoms): 11 s on 4 vCPUs (AMD EPYC).", "r²SCAN single point, 7 runs (10 atoms): from 10 s (63 k-points, spin-polarised) to 20 s (192 k-points, spin-polarised, light settings) on 4 vCPUs (AMD EPYC), summing to 1.8 min.", "r²SCAN single point, 3 runs (20 atoms, 96 k-points, spin-polarised, light settings): 11 to 16 s each on 16 vCPUs (AMD EPYC), summing to 38 s.", "r²SCAN relaxation (10 atoms, 216 k-points, 5 steps): 16 s on 4 vCPUs (AMD EPYC).", "r²SCAN relaxation (10 atoms, 500 k-points, 4 steps): 12 s on 16 vCPUs (AMD EPYC).", "r²SCAN single point with band energies (10 atoms, 252 k-points, bands at 148 k-points): 6 s on 16 vCPUs (AMD EPYC).", "Together these used 24 vCPU-minutes."]}}